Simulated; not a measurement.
{"formula": "Zr2Rh", "space_group": "Cmcm", "property": "optical response and colour of a metal", "method": {"name": "r²SCAN", "program": "dft", "known_error": "In our tests on 21 metals, its reflectance near 633 nm missed the measured one by 4 percentage points in the median, but by 19 to 28 in copper, TiN and AuAl₂, and in an earlier test by 38 in VN."}, "notes": ["The spectrum is that of independent particles, without local fields or spin–orbit coupling. The free electrons' damping isn't calculated, but taken as 0.1 eV. The transitions between bands are smeared by 0.1 eV, and their lifetimes, which would smooth peaks and dips, are left out.", "A reflectance is a flat surface's at normal incidence, and the colour is that of its mirror reflection in daylight. They and ε are means over polarisations. The film is free-standing and has that mean ε, and the sunlight is AM1.5G. The sphere is far smaller than the wavelength, and a value for a range is a mean over photon energy.", "These are the figures of the magnetic order that is given, and can change much with that order. The plasma energy and colour can be far off if the moments are false.", "The lowest plasmon is taken as the first energy at which ε₁ rises through zero with an ε₂ under 2, or under 5 if that zero is sharp. The strongest peak of energy loss can lie far higher. Over 8 eV ε₁ often grazes zero, so the plasmon can be many eV wide, and another zero could have counted. Its energy hasn't been tested against measurement."], "caution": "The crystal's structure or ground state is in some doubt; see the notes after the results.", "structure": {"cell": {"a": 3.439, "b": 14.195, "c": 4.712}, "sites": [["Zr", "4c", 0, 0.0766, 0.25], ["Zr", "4c", 0, 0.7616, 0.25], ["Rh", "4c", 0, 0.4212, 0.25]], "relaxed_in": "r²SCAN", "starting_structure": "a calculated one from the Alexandria database"}, "values": {"unscreened_plasma_energy_of_free_electrons_eV": 4.12, "least_unscreened_plasma_energy_over_polarisations_eV": 2.64, "polarisation_of_plasmon_and_onset": "along a", "lowest_plasmon_eV": 12.15, "interband_onset_eV": null, "reflectance_percent": {"450 nm": 50, "550 nm": 61, "633 nm": 64, "650 nm": 64}, "permittivity_at_633_nm": {"ε1": -8.0, "ε2": 26}, "interband_ε2": {"0.5 eV": 66, "0.75 eV": 56, "1 eV": 42, "1.25 eV": 42, "1.5 eV": 41, "2 eV": 25, "3 eV": 15, "5 eV": 11}, "plasmonic_quality_−ε1/ε2_at_633_nm": 0.31, "colour_CIELAB": {"L*": 82, "a*": 0, "b*": 9, "C*": 9}, "sunlight_absorbed_by_an_opaque_piece_percent": 37, "daylight_through_a_10_nm_film_percent": 21, "width_of_hyperbolic_range_eV": 0.0, "absorption_of_a_small_sphere_in_water_um2_per_um3": {"400 to 700 nm": 15, "700 to 1350 nm": 3.5}, "mean_interband_ε2_from_800_to_2500_nm": 48}, "ground_state": {"method": "r²SCAN", "program": "dft", "energy_above_hull_meV_per_atom": 45, "magnetic_order": "ferromagnetic", "kind_of_order_is_decided_in_this_method": false}, "notes_on_the_results": {"notes": ["The free electrons' plasma energy is 4.12 eV (5.1 along a, 2.6 along b and 4.2 along c). The plasmon is given for light polarised along a, where the crystal conducts best. That polarisation's ε₁ first rises through zero at 1.18 eV, but with an ε₂ of 38 that is too damped to count as a plasmon. The lowest zero that is sharp, or has little loss, is the plasmon at 12.15 eV.", "For light polarised along a, the ε₂ of the transitions between bands is already over 1 at 0.3 eV, the lowest energy that is looked at, so no onset is given. A clear window, in which it stays under 1 just above the plasmon, is looked for only where the plasmon lies under 5 eV.", "At 633 nm, depending on the polarisation, it reflects 65% along a, 64% along b and 62% along c, a contrast of 3 points.", "The absorption of a small sphere of it in water has no strong, clear peak between 0.5 and 5 eV, but rises to 47 μm² per μm³ by 5 eV. The sphere's plasmon needs ε₁ near −3.5 and a small ε₂.", "From 2.65 eV to 3.90 eV, ε₁ is negative for one polarisation and positive for another, and that is the widest of several such stretches. But to count as hyperbolic it has to be larger in size than ε₂ in both, and no such range is 0.05 eV wide. Within that stretch it comes nearest at 3.44 eV, where ε is −1.2 + 14i along a, 2.9 + 14i along b and −2.7 + 16i along c.", "The remaining notes are on the crystal's structure and ground state.", "The crystal lies 45 meV per atom above another structure of this formula, one built by analogy with a form of Ti₂Rh, in space group I4/mmm.", "Another structure of this formula, a measured one (COD 1524522) in space group I4/mcm, lies 38 meV per atom below the crystal.", "The magnetic order is undecided, since the lowest states are too close to rank with confidence. DFT often gives a metal weak moments that the real one lacks, so this one's may not be real."]}, "run_times": {"this_property": ["r²SCAN single point with independent-particle optics (6 atoms, 864 k-points, 432-point k-mesh for the optics, 107 bands, k·p interpolation between the k-points, spin-polarised): 43 s on 16 vCPUs (Intel Xeon)."]}}